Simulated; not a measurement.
{"formula": "GdNiBi", "space_group": "F-43m", "property": "magnetic ordering temperature, exchange couplings and magnons", "method": {"name": "r²SCAN fit to collinear orders' energies, with a classical Monte Carlo", "program": "The DFT code and UppASD 6.0.2", "known_error": "Our tests had too few crystals with such spins to give its error."}, "notes": ["The couplings are from the energies of collinear orders, with the relaxed crystal held. 14 runs were made, in cells of up to 12 atoms. The k-meshes have 75 to 196 points.", "The magnons are from linear spin-wave theory without anisotropy.", "The Curie–Weiss temperature is much rougher than an ordering temperature, and can have the wrong sign where couplings compete.", "A coupling's neighbours are the number of such pairs that an atom of its first site has, on average.", "With the same couplings, quantum spins S would have mean-field and Curie–Weiss temperatures (S + 1)/S times as large as these classical ones.", "The model leaves out the spins' dipolar energy, which matters where they order at a few kelvin.", "The values leave out spin–orbit coupling.", "The remaining notes are on the crystal's structure and ground state.", "Without spin–orbit coupling, the gap in r²SCAN of a compound of Pb, Bi or Po can be far wider than the real one, as it is in PbTe and Bi₂Te₃.", "r²SCAN can choose the wrong magnetic order, or give one to a crystal that really has none."], "caution": "Some of these results are doubtful; see the notes after them.", "structure": {"cell": {"a": 6.491}, "sites": [["Gd", "4a", 0, 0, 0], ["Ni", "4c", 0.25, 0.25, 0.25], ["Bi", "4b", 0.5, 0.5, 0.5]], "relaxed_in": "r²SCAN", "starting_structure": "a calculated one from the Materials Project"}, "values": {"neel_temperature_K": 17, "mean_field_temperature_K": 23, "curie_weiss_temperature_K": -20, "model_keeps_the_order": true, "magnon_bandwidth_meV": 2.1, "fastest_magnon_speed_km_per_s": 1.0, "slowest_magnon_speed_km_per_s": 0.71, "mean_spins_with_what_they_induce_μB": {"Gd": 7.0}, "chief_couplings": [{"pair": "Gd–Gd", "distance_Å": 4.59, "neighbours": 12, "spins": "half opposed", "J_meV": 0.25}, {"pair": "Gd–Gd", "distance_Å": 6.49, "neighbours": 6, "spins": "opposed", "J_meV": -1.01}, {"pair": "Gd–Gd", "distance_Å": 7.95, "neighbours": 24, "spins": "half opposed", "J_meV": -0.09}]}, "ground_state": {"method": "r²SCAN", "program": "dft", "energy_above_hull_meV_per_atom": 4, "magnetic_order": "antiferromagnetic"}, "notes_on_the_results": {"notes": ["They are fitted to E = −Σ J e·e over pairs of unit vectors, so a positive J favours parallel spins. There are 4 couplings, out to 9.2 Å, which take in those of longer bonds. Of the couplings, 1 is too small to tell from none, and taken as none. The fit misses the energies by 0.08 meV per spin, where those energies span 6.2 meV per spin. So large a misfit could hide weak couplings that matter, so the results are rough.", "All of one atom's couplings add up to: Gd +6.04 meV. In such a sum each counts as positive where it favours this order. In the model, parallel spins lie 5.6 meV per spin above this order, with the structure held.", "In the model this order is stable against every small turn, so no spiral, canting or other order lies lower."]}, "run_times": {"this_property": ["r²SCAN single point, 14 runs (spin-polarised): from 16 s (6 atoms, 196 k-points) to 50 s (12 atoms, 100 k-points) on 4 vCPUs (AMD EPYC), summing to 8.0 min.", "UppASD, classical Heisenberg Monte Carlo temperature scan with the model's ground state and spin waves (2 spins and 42 couplings per cell, supercells of some thousands of spins): 26 s on 16 vCPUs (AMD EPYC).", "Together these used 39 vCPU-minutes."]}}